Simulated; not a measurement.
{"material": "amorphous SiO₂/largely crystalline HfO₂ with an oxide layer of 50% Ce and 50% Sc", "family": "dipole layers between amorphous silica and largely crystalline hafnia", "design": {"dopant": "Sc", "codopant": "Ce", "share": 50}, "added_cations_1e14_per_cm2": {"Ce": 3.63, "Sc": 3.63}, "method": "Learned potentials made this structure. NEP89 quenched the two films, and PET-MAD relaxed them, and then, with every mass set to 25 u, melted the middle of the stack at 5000 K, held it at 3200 K for 4.5 ps, cooled it to 1400 K in 9 ps and then to 100 K, and relaxed it. r²SCAN at 500 eV (PAW, Γ point, dipole correction) then relaxed it for up to 12 steps, towards 0.12 eV/Å. Atoms tagged 0 stayed where the potentials put them, and those tagged 2 moved as one body. The undoped stacks' and crystalline oxides' values were calculated beforehand in the DFT code, with the same PAW files. A threshold shift is the vacuum step of a blank, which is the same stack with a layer of HfO₂, less this stack's.", "check_against_measurements": "This method missed its check: for six elements, differences between mean shifts were 0.32 V off, where 0.25 was allowed and predicting no change gives 0.44. That supports a large change's direction, and not its size. The other quantities are unchecked. No measured shift was compared for Ce. Measured with Sc alone, in other stacks: −0.05 V for a whole film of its oxide, with fixed charge taken out (Adachi et al., ECS Transactions 11(4), 157, 2007).", "limits": "There is no silicon channel, gate metal or fixed charge, and the layer was put at the interface by hand. The potentials have no explicit long-range electrostatics. PET-MAD's energies favour large dipoles more than r²SCAN's do, so it probably exaggerates differences between layers. The slab's free faces can set its gap. The melt's height is fixed by an assumed volume for each oxide, which the added thickness mostly repeats.", "note": "This is one small glass. Its step scatters from glass to glass by 0.6 to 1.2 V, depending on the layer, so only the mean of many is a prediction. A state's shares are as the DFT code divides it among the atoms, and another division would give other shares.", "zero_of_the_shifts": "The blank only adds HfO₂ to HfO₂, which should shift nothing, yet its vacuum step lies 0.26 ± 0.05 V from that of the stack with no layer, for an unknown cause. So the zero of these shifts is unsure by about that much, and those from the blank were mostly more negative than the measured ones.", "threshold_shift_of_all_cells_V": {"mean": -0.417, "standard_error": 0.062, "cells": 126, "mean_from_the_stack_with_no_layer": -0.152}, "r2SCAN": {"vacuum_step_hafnia_less_silica_eV": 0.336, "slab_gap_eV": 1.321, "highest_filled_state_shares": {"O": 0.96, "Si": 0.0, "Hf": 0.04, "Ce": 0.0, "Sc": 0.0}, "lowest_empty_state_shares": {"O": 0.04, "Si": 0.0, "Hf": 0.0, "Ce": 0.96, "Sc": 0.0}, "threshold_shift_V": -1.706, "largest_force_left_eV_per_angstrom": 0.294, "dopants": {"Ce": {"effective_coordination_number": 5.06, "oxygen_bond_angstrom": 2.249, "share_of_its_oxygens_on_Si": 0.5, "share_of_its_oxygens_on_Hf": 0.39}, "Sc": {"effective_coordination_number": 5.29, "oxygen_bond_angstrom": 2.133, "share_of_its_oxygens_on_Si": 0.3, "share_of_its_oxygens_on_Hf": 0.7}}, "Si_O_Si_bridges": 42, "oxygens_on_one_Si": 11, "O_O_bonds": 0}, "structure_from_the_learned_potentials": {"cell_angstrom": [10.5, 10.5, 29.0], "elements": "O O Si O O O O Si Si O O Si O O O Si O O Si Si Si O O Si O O O Si O O Si Si O O O O O Si Si O O O Si Si O O Si O O Si O O O O O O O O O Si O Si Si O O O O Si Si O O Si Hf O O O Hf Hf O O O Hf O Hf O Hf Hf O O Hf Hf O O O O Hf O O O O Hf Hf O Hf Hf O O O O O O O O O Hf Hf Hf Hf O O O O O Hf O O Hf O O O O Hf O O O Hf Hf O O O Hf O O O O O Ce O Ce Ce O O O O O Ce O O O O Sc Sc Sc O O Sc", "tags": "1000101110101100011011011111001100111011010100010001010111100101000010001122121211112122222221222112121221121122111212221221111111121222112212211111111111111111111111", "positions_angstrom": [[10.309, 3.319, 9.455], [0.514, 7.755, 7.949], [7.578, 5.099, 5.988], [5.448, 2.96, 7.342], [0.997, 9.298, 13.333], [6.96, 9.418, 5.771], [3.208, 4.828, 17.78], [9.662, 4.529, 10.383], [2.716, 0.481, 9.466], [1.35, 4.02, 5.403], [4.642, 1.497, 13.617], [0.034, 3.964, 6.388], [1.239, 1.16, 9.815], [6.628, 10.184, 12.854], [3.249, 5.728, 5.634], [6.077, 6.374, 8.242], [7.47, 6.648, 5.414], [9.868, 5.982, 9.683], [10.256, 1.744, 9.797], [3.808, 7.034, 6.398], [7.894, 2.58, 11.352], [8.151, 4.036, 10.651], [5.039, 7.69, 5.569], [10.021, 8.754, 13.683], [2.447, 4.464, 11.442], [9.271, 1.611, 11.082], [6.906, 1.817, 10.242], [5.769, 6.415, 11.301], [6.71, 7.757, 7.675], [0.316, 5.029, 7.579], [7.323, 0.474, 9.524], [5.32, 0.008, 13.812], [4.504, 6.445, 7.772], [2.979, 3.756, 7.475], [7.358, 2.639, 12.815], [3.312, 0.096, 10.884], [10.371, 4.51, 11.817], [4.164, 3.02, 8.299], [1.281, 4.064, 12.48], [9.256, 9.465, 14.923], [4.05, 3.232, 5.151], [2.032, 5.971, 9.314], [5.555, 2.891, 5.736], [0.927, 6.059, 14.867], [9.461, 0.794, 8.582], [3.743, 1.508, 8.707], [9.966, 0.881, 7.052], [7.633, 9.715, 10.404], [0.534, 10.145, 6.74], [2.902, 4.169, 5.884], [2.411, 9.718, 8.479], [6.37, 6.187, 9.794], [6.595, 4.036, 5.224], [6.242, 5.457, 12.495], [0.008, 2.388, 6.776], [5.864, 0.045, 15.352], [6.328, 7.894, 11.713], [4.158, 6.349, 10.961], [4.039, 9.526, 13.543], [0.559, 6.25, 8.59], [9.084, 4.483, 5.822], [7.378, 9.077, 11.943], [1.488, 8.949, 7.393], [4.183, 4.08, 9.561], [8.576, 0.774, 6.242], [6.12, 1.372, 5.56], [6.996, 5.216, 7.523], [7.029, 0.372, 6.497], [3.199, 5.238, 10.25], [2.605, 8.134, 6.508], [6.599, 0.377, 8.121], [6.583, 7.89, 6.05], [1.384, 0.968, 16.756], [2.917, 9.076, 20.231], [6.479, 5.576, 23.841], [1.56, 0.328, 22.035], [4.162, 3.873, 19.615], [2.671, 9.075, 22.317], [8.448, 2.1, 20.106], [9.337, 3.827, 21.836], [4.939, 4.542, 15.351], [1.437, 5.607, 18.422], [1.345, 4.902, 13.847], [9.486, 3.984, 19.757], [4.036, 2.078, 23.805], [1.553, 9.06, 18.595], [0.084, 0.325, 23.422], [4.09, 0.329, 21.841], [9.285, 2.078, 23.796], [2.674, 2.078, 22.326], [7.921, 5.576, 22.313], [9.284, 5.581, 23.792], [6.48, 9.071, 23.842], [2.998, 2.168, 20.119], [1.228, 2.076, 23.849], [5.335, 0.323, 23.426], [4.087, 3.825, 21.842], [0.175, 7.363, 18.093], [8.155, 9.073, 20.216], [6.806, 3.824, 22.034], [4.24, 7.321, 19.646], [5.334, 7.323, 23.419], [8.086, 7.144, 18.347], [5.335, 3.824, 23.427], [7.922, 2.075, 22.319], [8.089, 5.468, 20.161], [5.603, 3.764, 18.036], [1.557, 3.826, 22.036], [2.805, 5.495, 20.165], [5.22, 9.097, 19.207], [9.334, 7.325, 21.83], [6.807, 0.325, 22.032], [2.394, 0.533, 14.986], [5.395, 5.579, 19.897], [6.91, 2.145, 18.442], [0.082, 3.826, 23.425], [5.545, 9.243, 17.162], [2.671, 5.578, 22.319], [1.226, 5.579, 23.843], [9.338, 0.33, 21.834], [4.219, 8.331, 16.026], [4.085, 7.324, 21.835], [6.479, 2.072, 23.845], [4.168, 0.484, 19.627], [0.359, 3.797, 18.281], [1.234, 9.376, 16.546], [9.326, 0.152, 19.702], [7.091, 2.296, 16.203], [5.374, 0.796, 17.796], [2.924, 0.038, 18.089], [0.142, 9.011, 20.048], [0.082, 7.326, 23.417], [2.741, 7.352, 18.257], [1.554, 7.326, 22.025], [4.037, 9.074, 23.792], [7.921, 9.075, 22.311], [6.803, 5.54, 18.357], [10.074, 1.704, 16.128], [6.805, 7.325, 22.024], [1.228, 9.073, 23.842], [9.439, 7.38, 19.798], [9.286, 9.077, 23.787], [4.035, 5.579, 23.797], [5.381, 6.939, 17.777], [2.294, 6.824, 15.258], [7.419, 8.995, 16.616], [6.977, 4.366, 14.272], [0.142, 5.661, 20.026], [8.896, 7.445, 16.387], [4.661, 2.358, 15.96], [8.227, 3.872, 18.127], [8.894, 4.132, 14.685], [5.542, 2.096, 19.947], [7.488, 5.866, 16.234], [1.403, 2.489, 12.748], [2.509, 0.663, 12.85], [0.274, 5.458, 16.242], [2.826, 2.41, 16.752], [0.428, 0.487, 18.552], [10.294, 7.166, 14.279], [2.571, 8.909, 15.071], [8.152, 0.466, 16.0], [4.009, 6.167, 16.409], [8.863, 8.676, 12.486], [8.178, 0.563, 18.033], [9.596, 3.613, 16.471]]}, "structure_after_r2SCAN": {"cell_angstrom": [10.5, 10.5, 29.0], "elements": "O O Si O O O O Si Si O O Si O O O Si O O Si Si Si O O Si O O O Si O O Si Si O O O O O Si Si O O O Si Si O O Si O O Si O O O O O O O O O Si O Si Si O O O O Si Si O O Si Hf O O O Hf Hf O O O Hf O Hf O Hf Hf O O Hf Hf O O O O Hf O O O O Hf Hf O Hf Hf O O O O O O O O O Hf Hf Hf Hf O O O O O Hf O O Hf O O O O Hf O O O Hf Hf O O O Hf O O O O O Ce O Ce Ce O O O O O Ce O O O O Sc Sc Sc O O Sc", "tags": "1000101110101100011011011111001100111011010100010001010111100101000010001122121211112122222221222112121221121122111212221221111111121222112212211111111111111111111111", "positions_angstrom": [[10.347, 3.308, 9.447], [0.514, 7.755, 7.949], [7.578, 5.099, 5.988], [5.448, 2.96, 7.342], [0.936, 9.341, 13.233], [6.96, 9.418, 5.771], [2.982, 4.93, 17.548], [9.65, 4.515, 10.36], [2.745, 0.464, 9.451], [1.35, 4.02, 5.403], [4.6, 1.4, 13.398], [0.034, 3.964, 6.388], [1.266, 1.129, 9.807], [6.632, 10.136, 12.678], [3.249, 5.728, 5.634], [6.077, 6.374, 8.242], [7.47, 6.648, 5.414], [9.849, 5.968, 9.657], [10.3, 1.743, 9.811], [3.808, 7.034, 6.398], [7.948, 2.539, 11.382], [8.155, 3.974, 10.611], [5.039, 7.69, 5.569], [9.995, 8.704, 13.592], [2.439, 4.516, 11.453], [9.335, 1.583, 11.09], [6.982, 1.728, 10.284], [5.746, 6.35, 11.284], [6.71, 7.757, 7.675], [0.316, 5.029, 7.579], [7.421, 0.44, 9.483], [5.307, -0.074, 13.631], [4.504, 6.445, 7.772], [2.979, 3.756, 7.475], [7.515, 2.615, 12.877], [3.389, 0.016, 10.816], [10.357, 4.512, 11.788], [4.164, 3.02, 8.299], [1.261, 4.021, 12.432], [9.092, 9.345, 14.762], [4.05, 3.232, 5.151], [2.028, 5.974, 9.294], [5.555, 2.891, 5.736], [0.936, 6.035, 14.764], [9.461, 0.794, 8.582], [3.743, 1.508, 8.707], [9.966, 0.881, 7.052], [7.696, 9.619, 10.283], [0.534, 10.145, 6.74], [2.902, 4.169, 5.884], [2.411, 9.718, 8.479], [6.364, 6.129, 9.781], [6.595, 4.036, 5.224], [6.11, 5.327, 12.445], [0.008, 2.388, 6.776], [5.86, -0.059, 15.153], [6.374, 7.8, 11.69], [4.142, 6.384, 10.902], [4.022, 9.439, 13.396], [0.559, 6.25, 8.59], [9.084, 4.483, 5.822], [7.415, 9.002, 11.822], [1.488, 8.949, 7.393], [4.163, 4.074, 9.561], [8.576, 0.774, 6.242], [6.12, 1.372, 5.56], [6.996, 5.216, 7.523], [7.029, 0.372, 6.497], [3.189, 5.25, 10.24], [2.605, 8.134, 6.508], [6.599, 0.377, 8.121], [6.583, 7.89, 6.05], [1.048, 0.927, 16.486], [2.518, 9.107, 19.974], [6.069, 5.598, 23.578], [1.15, 0.35, 21.772], [3.772, 3.907, 19.382], [2.261, 9.096, 22.054], [8.058, 2.116, 19.8], [8.927, 3.848, 21.574], [4.471, 4.216, 15.038], [1.148, 5.696, 18.161], [1.253, 4.743, 13.861], [9.13, 4.014, 19.513], [3.626, 2.1, 23.543], [1.172, 9.083, 18.356], [-0.326, 0.346, 23.16], [3.68, 0.35, 21.578], [8.875, 2.099, 23.534], [2.264, 2.099, 22.063], [7.511, 5.597, 22.05], [8.874, 5.602, 23.53], [6.07, 9.092, 23.579], [2.602, 2.223, 19.883], [0.818, 2.098, 23.586], [4.925, 0.344, 23.163], [3.677, 3.846, 21.579], [-0.145, 7.456, 17.812], [7.742, 9.04, 19.864], [6.396, 3.845, 21.772], [3.853, 7.382, 19.452], [4.924, 7.344, 23.157], [7.922, 6.812, 17.92], [4.925, 3.845, 23.164], [7.512, 2.096, 22.056], [7.699, 5.48, 19.937], [5.269, 3.827, 17.801], [1.147, 3.847, 21.773], [2.42, 5.525, 19.918], [4.861, 9.213, 19.066], [8.924, 7.346, 21.567], [6.397, 0.346, 21.769], [2.442, 0.574, 14.882], [4.999, 5.565, 19.759], [6.553, 2.19, 18.128], [-0.328, 3.847, 23.162], [5.441, 9.23, 17.084], [2.261, 5.599, 22.057], [0.816, 5.6, 23.58], [8.928, 0.351, 21.572], [4.138, 8.37, 15.931], [3.675, 7.345, 21.573], [6.069, 2.094, 23.583], [3.784, 0.534, 19.397], [0.067, 3.779, 18.104], [1.102, 9.366, 16.24], [8.902, 0.135, 19.428], [6.766, 2.353, 15.899], [4.981, 0.817, 17.486], [2.471, 0.185, 17.916], [-0.247, 9.052, 19.82], [-0.328, 7.347, 23.154], [2.402, 7.412, 18.046], [1.144, 7.348, 21.762], [3.627, 9.095, 23.529], [7.511, 9.096, 22.049], [6.376, 5.511, 18.258], [9.748, 1.715, 15.802], [6.395, 7.346, 21.761], [0.818, 9.094, 23.579], [9.093, 7.398, 19.49], [8.876, 9.098, 23.524], [3.625, 5.6, 23.534], [5.109, 7.075, 17.8], [2.348, 6.766, 15.022], [7.291, 8.842, 16.464], [6.603, 4.211, 14.353], [-0.235, 5.71, 19.723], [8.381, 7.101, 15.922], [4.13, 2.165, 15.732], [7.934, 3.914, 17.827], [8.552, 4.888, 15.032], [5.172, 2.114, 19.639], [6.315, 5.956, 15.924], [1.384, 2.435, 12.58], [2.488, 0.583, 12.712], [0.312, 5.462, 16.151], [2.294, 2.513, 16.491], [-0.077, 0.394, 18.144], [10.337, 7.128, 14.127], [2.534, 8.853, 14.946], [7.926, 0.421, 15.742], [4.039, 6.072, 16.195], [8.904, 8.594, 12.332], [7.716, 0.537, 17.746], [9.514, 3.645, 16.348]]}, "run_times": ["melt and quench of 2 cells with the learned potential PET-MAD, 64 runs (166 atoms): 2,159 to 4,455 s each on 4 vCPUs (AMD EPYC, Intel Xeon).", "r²SCAN relaxation, 127 runs (166 atoms): 387 to 5,953 s each on 16 vCPUs (AMD EPYC, Intel Xeon).", "HSE06 single point, 4 runs (166 atoms): 468 to 1,099 s each on 16 vCPUs (AMD EPYC, Intel Xeon)."]}